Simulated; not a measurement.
{"formula": "CaMg14ZnO16", "space_group": "P4/mmm", "property": "spin–orbit splittings at the band edges", "method": {"name": "r²SCAN with spin–orbit coupling", "program": "dft", "known_error": "In our tests on 11 semiconductors with no atom heavier than tellurium, r²SCAN's split-off energies were typically 5% under the measured ones (in Carrier and Wei, arXiv:cond-mat/0403409), while its gaps are usually too narrow, and its spin splittings have had only one test against measurement (Sakano et al., arXiv:1205.3005)."}, "notes": ["The bands, and so the gap, were made self-consistent with spin–orbit coupling, with no atom moved.", "The crystal has an inversion, which with time reversal keeps every level twofold, so no band's spins are split.", "But for a few atoms, the crystal's cell is nearly 16 copies of a smaller one. The smaller cell's bands and phonon branches are folded into this one's zone, so a gap may be direct, or a state or mode lie at Γ, only by that folding.", "The remaining notes are on the crystal's structure and ground state.", "The gap in r²SCAN is typically 20 to 30% too narrow, by our tests."], "values": {"r²SCAN_gap_without_the_coupling_eV": 4.54, "r²SCAN_gap_with_the_coupling_eV": 4.53, "valence_top_at": "Z", "conduction_bottom_at": "Γ", "valence_spin_splitting_meV": 0, "valence_spin_splitting_coefficient_α_eV_Å": 0, "conduction_spin_splitting_meV": 0, "conduction_spin_splitting_coefficient_α_eV_Å": 0}, "structure": {"cell": {"a": 8.498, "c": 4.274}, "sites": [["Ca", "1a", 0, 0, 0], ["Mg", "2f", 0, 0.5, 0], ["Mg", "4j", 0.2535, 0.2535, 0], ["Mg", "4m", 0.256, 0, 0.5], ["Mg", "4o", 0.2509, 0.5, 0.5], ["Zn", "1c", 0.5, 0.5, 0], ["O", "1b", 0, 0, 0.5], ["O", "1d", 0.5, 0.5, 0.5], ["O", "2e", 0, 0.5, 0.5], ["O", "4k", 0.2505, 0.2505, 0.5], ["O", "4l", 0.2636, 0, 0], ["O", "4n", 0.2497, 0.5, 0]], "relaxed_in": "r²SCAN", "starting_structure": "a calculated one from the Materials Project"}, "ground_state": {"method": "r²SCAN", "program": "dft", "energy_above_hull_meV_per_atom": 42, "magnetic_order": "none"}, "notes_on_the_results": {"notes": ["Without the coupling, neither edge is a threefold level that lies clear of the other bands, so no split-off energy is given."]}, "run_times": {"this_property": ["r²SCAN+SOC single point with band energies (32 atoms, 32 k-points, with a search for the band edges over many further k-points): 28 s on 16 vCPUs (AMD EPYC)."]}}